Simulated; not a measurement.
{"step": "RuF5* → RuF4* + F*", "covered_by": "H*, 12 in the cell, or 11.8 a nm²", "face": "Ru(0001)", "about": "Part of a network of reactions for the thermal atomic layer deposition of Ru on itself. The slab was cut from the crystal at rev-vdW-DF2's lattice (a = 2.711, c = 4.276 Å), and is 6.4 Å thick, with its lowest 50% of atoms held. In rev-vdW-DF2's tests of this slab with Cl, CO and an adatom, a finer k-mesh than the energies' moved an energy of adsorption by up to 0.01 eV (0.5%), a wider cell (where the site was the same) by 0.01 eV (0.6%), and more held layers by 0.07 eV (3.3%), where the percentages are of those energies' mean size.", "method": "Plane-wave PAW DFT in our DFT code. rev-vdW-DF2 made the structures and vibrations, from starts that learned potentials proposed, and r²SCAN+rVV10, optB88-vdW and RPBE are single points on those structures. optB88-vdW is close kin to rev-vdW-DF2, so their agreement shows little. RPBE has no dispersion, so it binds large fragments too weakly, to the slab and to each other. A star marks what is adsorbed. Energies are electronic, with no zero-point energy unless they say so. PET-MAD ran with D3 dispersion. The slab is Ru64, with its lowest 32 atoms held, in a cell of 1.02 nm² by 22.5 Å, with a dipole correction. Its k-mesh is 2×2 shifted for structures and 3×3 shifted for energies, which are extrapolated from a Gaussian smearing of 0.2 eV. Each energy had a search for lower electronic states. rev-vdW-DF2's also tested for a magnet, and the other methods have spin only where it found one. In a bond or a structure the slab's atoms are marked (s) and the layer's (l), and z is from the slab's highest atom under the layer alone. Atoms count as bonded within 1.22 times the sum of their covalent radii plus 0.1 Å, and hollows of different stacking aren't told apart. Wavenumbers are with the slab held still, so by the reduced mass the stretch of a bond to one of its atoms is too low, by up to about half where that atom is much the lighter. The layer is held still too, so the stretch of a heavy atom's bond to one of its light atoms can be several times too low. The layer's copies are spectators, and whatever the equation names is added to them. Every structure has that same count, which stay whole on the slab but are arranged anew, and its energy is taken against the layer alone, as its own search arranged it, which needn't be the lowest way. What is added can squeeze the spectators into the rest of a small cell, which can cost more than on a wide face at this coverage. Only a metal atom that is added, bare or in a complex, may bond to spectators, and not if one of its ligands is their like. Any other bond to one counts as another species, and so as another step. Whether such a layer would form, or last at a process's temperature, isn't tested here. Each reactant and product is at its lowest found, in a cell of its own with the whole layer. But RuF5* was sought by landing the free molecule, so a lower form may lie behind a barrier. A path may pass through such a form, and the values still count from the given one.", "the_layer_alone_in_rev-vdW-DF2": {"copies_by_their_bonds": {"H to 3 Ru": 12}}, "search": "The learned potential PET-MAD began 18 scans and 40 guesses with the bonds half made, tried tops in 64 further arrangements of the spectators, and refined the lowest. DFT tried 3 of its lowest paths, and a lower one may exist. Moves between sites, of the spectators too, are taken to be faster than the step.", "known_errors": ["Against 15 barriers of small molecules on Ru, Rh, Ir and NiAl, derived from measurements (three are those of functionals that match molecular beams, one of them RPBE), the mean absolute error was 0.41 eV (46% of the mean size) in rev-vdW-DF2, 0.50 (55%) in r²SCAN+rVV10, 0.35 (39%) in optB88-vdW and 0.16 (18%) in RPBE. On average rev-vdW-DF2 put the 7 from the gas 0.56 eV (77%) too low, the 5 splittings on the surface 0.29 eV (31%) too low and the 3 recombinations 0.28 eV (22%) too high. In rev-vdW-DF2, 29 differences between them of over 0.2 eV (0.87 on average) were 58% off, and 86% had the right sign. So rev-vdW-DF2 missed our pass mark (0.2 eV and 25%, with differences under 50% off and 85% right in sign). RPBE met it. Trends between faces are barely tested. No measured case had a halogen, a precursor or a large ligand, or was on Mo or a silicide.", "In all 26 whole reactions that were checked against tabulated enthalpies (of metal halides, carbonyls and RuO₄), all four methods put the way from the gaseous precursor to the film too far uphill, by a mean 1.6 to 1.9 eV a molecule (47% to 57% of the mean size). Their spread doesn't show this error, and how it's shared among the steps is unknown.", "That check is of clean faces. Among spectators only two values were checked, water's binding among O on Ru and CO's barrier to burning among O on Rh (with 0.44 of a layer, against the measured 0.5), and the mean absolute error was 0.18 eV (20% of the mean size) in rev-vdW-DF2, 0.33 (37%) in r²SCAN+rVV10, 0.18 (21%) in optB88-vdW and 0.27 (30%) in RPBE. These are too few for a pass.", "A lower arrangement may exist. A fragment that is no step's reactant has seldom had such a start.", "Of 161 random states and tops on covered faces, a search twice as long from another seed found one lower by over 0.1 eV for 29 (18%), by 1.12 eV at most, and only a higher one for 25. It found one for 1 of the 2 that had none.", "In 14 random cases with no spin in the narrower cells, VASP's r²SCAN+rVV10 gave the saddles' heights over their two ends within 0.008 eV of this program's on average (1.0% of their mean size), and 0.04 eV at worst."], "outcome": "The top is a saddle that was converged on DFT's forces, with a negative curvature along its mode. DFT relaxations from its two sides gave the structures before and after it. Those could stop at 0.05 eV/Å, so either may be a shelf and no true minimum.", "top_above_the_reactants_eV": {"covered": {"rev-vdW-DF2": 0.4, "r²SCAN+rVV10": 0.33, "optB88-vdW": 0.36, "RPBE": 0.3, "range": "0.10 eV, 29% of their mean size (0.07 eV without RPBE)"}, "clean": {"rev-vdW-DF2": 0.29, "r²SCAN+rVV10": 0.39, "optB88-vdW": 0.28, "RPBE": 0.26}}, "top_above_the_free_molecule_eV": {"covered": {"rev-vdW-DF2": -2.71, "r²SCAN+rVV10": -3.09, "optB88-vdW": -2.83, "RPBE": -0.98, "range": "2.11 eV, 88% of their mean size (0.38 eV without RPBE)", "signs": "agree"}, "clean": {"rev-vdW-DF2": -4.14, "r²SCAN+rVV10": -4.52, "optB88-vdW": -4.23, "RPBE": -2.56}}, "rise_of_the_top_from_the_clean_face_eV": {"rev-vdW-DF2": 1.43, "r²SCAN+rVV10": 1.43, "optB88-vdW": 1.41, "RPBE": 1.58, "range": "0.17 eV, 12% of their mean size (0.02 eV without RPBE)", "signs": "agree"}, "entrance": "PET-MAD pressed the molecule through the layer onto the slab and lifted it off in several ways, and DFT relaxed only the highest point of the lowest one or two, with the height of its centre held and springs that keep its bonds from stretching far, which can raise it. A point whose layer then moved by over 0.8 Å is passed over, so the easiest way in may be lower. It lay 2.2 Å from the slab, and at -0.68 eV against the free molecule in rev-vdW-DF2. So no clear barrier over the gas was seen, but the potential may hide one further in. In rev-vdW-DF2 it takes 0.8 eV/Å to hold it there, so it's on a steep slope, and the top lies elsewhere.", "rates": {"about": "By transition-state theory, at kT/h over the highest in free energy of the top and the two sides, with no tunnelling, diffusion or count of equivalent paths. Where two fragments meet, a constant is per site, and is to be multiplied by both coverages. The adsorbate's atoms vibrate harmonically on a rigid slab, with imaginary modes and those under 50 cm⁻¹ raised to that, which understates the entropy of what is loosely bound. They leave out the layer's own vibrations and the entropy of its arrangements. The products apart have no energy here, so no rise to them is counted.", "°C": [200, 300, 400], "forward": {"rev-vdW-DF2_zero_point_change_to_the_top_eV": -0.04, "rev-vdW-DF2_prefactor_over_the_top_at_300_°C_per_s": "2.9e+13", "log10_rate_constant_per_s": {"rev-vdW-DF2": [9.6, 10.3, 10.8], "r²SCAN+rVV10": [10.3, 10.9, 11.3], "optB88-vdW": [10.0, 10.6, 11.1], "RPBE": [10.6, 11.1, 11.5], "range": [1.0, 0.8, 0.7], "range_without_RPBE": [0.7, 0.6, 0.5]}}, "from_the_gas": {"about": "Of an ideal gas that is trapped at every collision, and then either leaves or takes this step, on 15 sites a nm². It assumes a free way to where the path begins, which may be a ready hole in the layer, so the real chance may be orders of magnitude lower.", "collisions_per_site_and_s_at_10_Pa": [5800.0, 5200.0, 4800.0], "log10_chance_per_collision_if_the_way_in_is_free": {"rev-vdW-DF2": [0.0, 0.0, 0.0], "r²SCAN+rVV10": [0.0, 0.0, 0.0], "optB88-vdW": [0.0, 0.0, 0.0], "RPBE": [0.0, 0.0, 0.0], "range": [0.0, 0.0, 0.0], "range_without_RPBE": [0.0, 0.0, 0.0]}}}, "in_rev-vdW-DF2": {"apart": {"RuF5*": "Ru to 3 Ru; F to 1 Ru (×4)"}, "along_the_path": {"before": {"eV_against_the_top_on_the_structures_mesh": -0.14, "parting_Ru1–F3_Å": 2.1, "bonded": "Ru to 3 Ru; F to 1 Ru (×4)"}, "top": {"eV_against_the_top_on_the_structures_mesh": 0.0, "parting_Ru1–F3_Å": 2.57, "bonded": "Ru to 2 Ru; F to 1 Ru (×3); F to 2 Ru"}, "after": {"eV_against_the_top_on_the_structures_mesh": -0.28, "parting_Ru1–F3_Å": 2.94, "bonded": "Ru to 1 Ru; F to 1 Ru (×2); F to 2 Ru"}}, "at_the_top": {"bonds_to_the_slab_Å": {"Ru1–Ru(s)": [2.37, 2.98], "F2–Ru(s)": [2.19], "F3–Ru(s)": [2.2, 2.26], "F5–Ru(s)": [2.18], "F6–Ru(s)": [2.28]}, "own_bonds_Å": {"Ru1–F2": 2.03, "Ru1–F4": 1.87, "Ru1–F5": 1.94, "Ru1–F6": 1.98}, "bader_charge_e": -1.46, "bader_charges_e": {"Ru1": 1.46, "F2": -0.62, "F3": -0.62, "F4": -0.51, "F5": -0.57, "F6": -0.61}, "work_function_eV": {"the_layer_alone": 5.26, "with_it": 6.29}, "moment_of_the_cell_μB": 0.47, "wavenumbers_cm-1": "86i 54 72 86 121 152 165 176 194 221 227 264 289 338 421 464 494 613", "to_the_nearest_spectators_Å": ["F6–H(l) 2.18", "F5–H(l) 2.29", "F2–H(l) 2.35"], "structure_Å": "Ru1 0.00 0.00 2.18; F2 1.74 -1.04 2.05; F3 -2.01 -1.55 1.75; F4 -0.36 -0.90 3.77; F5 1.23 1.50 2.13; F6 -1.54 1.25 2.24; Ru(s) -0.34 -0.65 -0.07; Ru(s) 1.04 1.72 -0.03; Ru(s) 2.35 -0.67 -0.02; Ru(s) -1.70 -2.94 0.00; Ru(s) -3.04 -0.69 0.00; Ru(s) -1.71 1.70 0.01; H(l) -3.28 0.82 1.00; H(l) 0.97 3.51 1.08; H(l) 3.81 -1.48 1.03"}}, "run_times": ["a search for a fragment's layers with the learned potential PET-MAD (88 atoms): 776 s on 16 vCPUs (AMD EPYC).", "anneals by molecular dynamics, and relaxations with a learned potential, and not DFT (76 atoms): 118 s on one shared H100.", "relaxations with a learned potential, and not DFT (76 atoms): 1 s on one shared H100.", "rev-vdW-DF2 relaxation of a slab in our DFT code, 4 runs (76 atoms): 24 to 34 s each on 16 vCPUs (AMD EPYC).", "rev-vdW-DF2 single point on a slab in our DFT code, with a search for lower electronic states, 3 runs (76 to 82 atoms): 17 to 474 s each on 16 vCPUs (AMD EPYC).", "a search for a fragment's poses with the learned potential PET-MAD (70 atoms): 633 s on 16 vCPUs (AMD EPYC).", "a search for a step's saddles with the learned potential PET-MAD, 2 runs (70 to 82 atoms): 554 to 872 s each on 16 vCPUs (AMD EPYC).", "a search for a fragment's poses among spectators with the learned potential PET-MAD (82 atoms): 560 s on 16 vCPUs (AMD EPYC).", "rev-vdW-DF2 search for a saddle and its ends in our DFT code, with the learned potential PET-MAD choosing the steps (82 atoms): 1,608 s on 16 vCPUs (AMD EPYC).", "r²SCAN+rVV10 single point on a slab in our DFT code, with a search for lower electronic states, 2 runs (76 to 82 atoms): 101 to 1,744 s each on 16 vCPUs (AMD EPYC, Intel Xeon).", "optB88-vdW single point on a slab in our DFT code, with a search for lower electronic states, 2 runs (76 to 82 atoms): 32 to 401 s each on 16 vCPUs (AMD EPYC).", "RPBE single point on a slab in our DFT code, with a search for lower electronic states, 2 runs (76 to 82 atoms): 26 to 323 s each on 16 vCPUs (AMD EPYC).", "rev-vdW-DF2 force constants of an adsorbate by finite differences in our DFT code (82 atoms): 1,968 s on 16 vCPUs (Intel Xeon)."]}